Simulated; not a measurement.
{"formula": "In3O3N", "space_group": "R-3m", "property": "electric field gradients and quadrupole couplings", "method": {"name": "r²SCAN", "program": "dft", "known_error": "In our tests on 74 crystals, 83 quadrupole couplings of various elements lay typically 10% from the measured ones, and within 25% four times in five, though small ones can be far off."}, "notes": ["The gradients are for atoms at rest. Vzz is the tensor's principal value of largest size. A coupling is the size of eQVzz/h, for the isotope's tabulated quadrupole moment Q (Stone, IAEA, INDC(NDS)-0833, 2021). A site's number counts its element's sites in the structure's order.", "Spin–orbit coupling is left out, which can move the gradients at and beside In. In our tests it moved some heavy elements' by next to nothing, and Bi's in Bi₂Se₃ by over half.", "The remaining notes are on the crystal's structure and ground state.", "The gap of an oxide of Zn, Cd, In or tetravalent Sn in r²SCAN is often half the real one."], "caution": "The crystal's structure or ground state is in some doubt; see the notes after the results.", "structure": {"cell": {"a": 6.438, "c": 16.04}, "sites": [["In", "3a", 0, 0, 0], ["In", "6c", 0, 0, 0.3642], ["In", "9d", 0.5, 0, 0.5], ["O", "18h", 0.1578, 0.8422, 0.0815], ["N", "6c", 0, 0, 0.2333]], "relaxed_in": "r²SCAN", "starting_structure": "a calculated one from the Materials Project"}, "values": {"sites": {"In1": {"Vzz_1e21_V_per_m2": 0.57, "asymmetry": 0.0, "Vzz_axis": "along c", "isotope": "115In", "quadrupole_coupling_size_MHz": 10.6, "highest_NQR_line_MHz": 1.76}, "In2": {"Vzz_1e21_V_per_m2": -10.6, "asymmetry": 0.0, "Vzz_axis": "along c (towards a neighbouring N)", "isotope": "115In", "quadrupole_coupling_size_MHz": 198, "highest_NQR_line_MHz": 33.0}, "In3": {"Vzz_1e21_V_per_m2": -21.9, "asymmetry": 0.11, "Vzz_axis": "towards a neighbouring N", "isotope": "115In", "quadrupole_coupling_size_MHz": 408, "highest_NQR_line_MHz": 68.0}, "O": {"Vzz_1e21_V_per_m2": 5.32, "asymmetry": 0.34, "isotope": "17O", "quadrupole_coupling_size_MHz": 3.29, "highest_NQR_line_MHz": 0.966}, "N": {"Vzz_1e21_V_per_m2": 2.83, "asymmetry": 0.0, "isotope": "14N", "quadrupole_coupling_size_MHz": 1.4, "highest_NQR_line_MHz": 1.05}}}, "ground_state": {"method": "r²SCAN", "program": "dft", "energy_above_hull_meV_per_atom": 42, "magnetic_order": "none"}, "notes_on_the_results": {"notes": ["By Löwdin's projections, In1's p orbital along the axis of Vzz holds 0.39 electrons, and the two across it 0.39 each on average; In2's p orbital along the axis of Vzz holds 0.42 electrons, and the two across it 0.37 each on average; In3's p orbital along the axis of Vzz holds 0.46 electrons, and the two across it 0.38 each on average. These counts move charge from anions to cations, so they compare only between sites with like neighbours, and to about 0.03 electron. In our tests an imbalance of under 0.2 electron followed the gradient poorly.", "The remaining notes are on the crystal's structure and ground state.", "Learned potentials relaxed some other structures of this formula and put them higher, and DFT didn't calculate them, so one may still be lower."]}, "run_times": {"this_property": ["r²SCAN single point with electric field gradients (14 atoms, 6×6×6 k-mesh): 11 s on 4 vCPUs (AMD EPYC).", "r²SCAN single point (14 atoms, 6×6×6 k-mesh): 13 s on 4 vCPUs (AMD EPYC).", "Together these used 96 vCPU-seconds."]}}